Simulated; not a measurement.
{"material": "amorphous Zr₆₂Si₃₈", "family": "amorphous metals", "design": {"base": "Zr", "second": "Si", "second_percent": 38, "third": null, "third_percent": 0, "fourth": null, "fourth_percent": 0}, "nominal_atomic_percent": {"Si": 38.0, "Zr": 62.0}, "method": "One cell of this glass, which learned potentials quenched from the melt and DFT then relaxed. One cell's values scatter about the glass's. So fast a quench leaves more disorder than a real glass has, and the composition may really crystallise or unmix. VASP then calculated the cells in r²SCAN at one k-point, without spin. A cell counts as relaxed if no force is over 0.15 eV/Å. For the moduli, our DFT code relaxed the atoms of this cell further, to a tolerance of 0.01 eV/Å, in r²SCAN at one k-point, at VASP's volume and with spin treated as in VASP. No atom moved by more than 0.07 Å. Our DFT code then relaxed the atoms again under each of six strains, at ±1%. A cell gives no moduli if an atom then moves by over 0.15 Å. One k-point is coarse for a metal, so a finer mesh could move the moduli either way. The moduli are Voigt's averages, an upper bound. Neighbours are counted within the mean of their solid-angle shells, and their means are over the atoms. The mean bond length averages each kind of bond's median. The formation energy is from the elements' crystals and molecules, whose runs had their own cutoff and k-meshes, with no correction.", "check_against_measurements": {"summary": "Against measurements on amorphous metals, this method's mean error, and its root-mean-square error in a change, were: density 3% high and 9% (31 cases); Young's modulus 9% low and 17% (58 cases, and 2 with no value). Over amorphous materials of all sorts, they were 1% high and 2% for 50 bond lengths, and 1% high and 13% for 53 coordination numbers. No formation energy or thermal conductivity was compared. Magnetisations were compared almost only for alloys rich in Fe, Co and Ni. The spins start parallel, so a dilute alloy can keep a moment here and really be no ferromagnet, as Co₄₅Y₅₅ did, with 0.12 T. Moduli for which DFT relaxed the atoms under strain, as here, weren't compared with measurements. In those that were, a learned potential proposed how the atoms shift, which relaxes them less fully, and so gives stiffer values. So this record's method is probably further below measured moduli, on average, than that comparison shows.", "properties": {"density": {"bar": "missed, with an error in a change of 9%, against a bar of 5.5% and 80% for predicting no change", "least_change_taken_as_resolved": "10%"}, "Young's modulus": {"bar": "unchecked", "least_change_taken_as_resolved": "22%"}}}, "atoms_in_the_cell": {"Si": 38, "Zr": 62}, "density_g_per_cm3": 5.717, "youngs_modulus_gpa": 118.817, "mean_coordination": 11.86, "mean_bond_length_angstrom": 3.033, "formation_energy_ev_per_atom": -0.614, "bulk_modulus_gpa": 118.091, "shear_modulus_gpa": 44.591, "failures": [], "structure_from_the_learned_potential": {"cubic_cell_side_angstrom": 12.506, "positions_angstrom": {"Si": [[4.689, 4.538, 10.727], [11.946, 2.632, 11.126], [2.619, 8.546, 1.895], [5.245, 7.757, 11.813], [4.452, 11.551, 2.715], [11.077, 0.353, 11.458], [10.667, 1.399, 5.454], [2.616, 11.963, 10.732], [2.185, 3.427, 1.12], [2.825, 0.443, 8.032], [11.391, 6.134, 7.129], [6.596, 2.54, 5.276], [4.317, 5.028, 7.712], [12.045, 10.574, 8.445], [7.286, 0.563, 7.631], [7.722, 7.163, 2.317], [7.445, 3.12, 1.367], [11.157, 4.562, 3.032], [7.691, 7.34, 7.379], [9.342, 0.456, 2.567], [10.105, 4.292, 11.107], [8.476, 8.181, 9.62], [6.43, 1.103, 10.642], [0.948, 6.807, 2.237], [1.749, 2.539, 5.117], [8.271, 5.985, 11.182], [0.837, 6.158, 10.791], [8.744, 10.222, 5.479], [2.171, 8.121, 6.435], [4.828, 9.077, 9.03], [7.941, 11.925, 9.607], [6.614, 11.048, 1.404], [11.42, 1.987, 7.695], [10.672, 9.332, 0.356], [4.673, 10.356, 6.731], [10.376, 8.65, 4.523], [4.035, 4.463, 2.509], [0.918, 11.817, 3.594]], "Zr": [[1.241, 1.158, 12.505], [3.061, 6.122, 0.4], [2.95, 10.05, 4.485], [10.728, 7.102, 11.013], [8.144, 8.266, 12.475], [6.155, 5.618, 0.54], [10.128, 8.624, 7.336], [1.832, 5.506, 6.677], [3.29, 9.447, 11.347], [2.012, 3.758, 10.861], [2.971, 1.367, 2.937], [0.665, 8.164, 12.488], [9.172, 5.416, 8.649], [3.845, 1.836, 10.209], [0.164, 9.877, 5.918], [5.312, 8.746, 1.811], [10.16, 2.317, 0.674], [12.075, 4.372, 9.071], [8.874, 2.813, 6.953], [3.495, 6.795, 3.928], [9.927, 10.393, 10.33], [6.531, 10.108, 11.062], [12.342, 4.76, 0.439], [9.055, 2.94, 3.795], [7.44, 7.937, 4.814], [4.686, 12.332, 0.047], [10.866, 11.511, 4.375], [0.325, 10.652, 11.109], [4.791, 2.824, 0.451], [5.945, 2.816, 8.253], [6.142, 10.413, 4.451], [4.872, 7.631, 6.68], [9.146, 5.145, 1.137], [10.647, 7.262, 2.136], [4.641, 0.455, 5.896], [2.357, 10.316, 8.235], [9.483, 1.776, 9.779], [6.171, 6.531, 9.527], [7.241, 10.049, 7.717], [0.339, 7.897, 8.687], [0.46, 0.721, 9.415], [8.266, 0.067, 12.418], [9.969, 12.048, 7.445], [0.759, 0.309, 6.178], [6.578, 4.871, 3.438], [8.084, 0.233, 5.081], [4.194, 3.746, 5.219], [7.352, 3.534, 11.136], [2.142, 11.086, 1.252], [6.356, 1.058, 2.858], [3.095, 6.85, 9.43], [5.068, 11.835, 9.125], [0.017, 9.372, 2.817], [11.783, 3.846, 5.688], [11.455, 11.803, 1.327], [0.073, 7.039, 4.879], [1.457, 4.539, 3.451], [2.208, 2.954, 7.724], [9.479, 5.908, 5.032], [12.256, 1.876, 3.158], [8.819, 10.085, 2.58], [6.804, 5.046, 6.405]]}}, "structure_relaxed_by_dft": {"cubic_cell_side_angstrom": 12.499, "positions_angstrom": {"Si": [[4.67, 4.567, 10.646], [11.944, 2.607, 11.107], [2.749, 8.475, 1.82], [5.402, 7.84, 12.019], [4.431, 11.581, 2.73], [11.077, 0.34, 11.491], [10.615, 1.378, 5.424], [2.627, 11.922, 10.627], [2.237, 3.405, 1.052], [2.702, 0.35, 8.061], [11.315, 6.135, 7.12], [6.584, 2.573, 5.336], [4.27, 4.983, 7.754], [12.038, 10.571, 8.404], [7.264, 0.564, 7.573], [7.843, 7.159, 2.379], [7.467, 3.075, 1.307], [11.102, 4.52, 2.974], [7.646, 7.343, 7.391], [9.524, 0.515, 2.612], [10.116, 4.303, 11.08], [8.499, 8.17, 9.617], [6.322, 1.095, 10.765], [1.062, 6.748, 2.176], [1.692, 2.545, 5.13], [8.262, 6.047, 11.147], [0.863, 6.153, 10.75], [8.726, 10.228, 5.453], [2.155, 8.032, 6.423], [4.841, 9.138, 9.008], [7.912, 11.986, 9.611], [6.619, 11.232, 1.637], [11.406, 1.989, 7.691], [10.74, 9.336, 0.282], [4.682, 10.345, 6.751], [10.417, 8.659, 4.492], [4.023, 4.269, 2.528], [0.975, 11.744, 3.661]], "Zr": [[1.303, 1.133, 12.447], [3.151, 6.033, 0.354], [3.005, 9.964, 4.503], [10.748, 7.078, 10.97], [8.19, 8.271, 12.481], [6.218, 5.561, 0.51], [10.083, 8.645, 7.285], [1.793, 5.432, 6.647], [3.397, 9.412, 11.351], [2.01, 3.724, 10.81], [2.915, 1.369, 2.917], [0.715, 8.14, 12.464], [9.113, 5.417, 8.635], [3.804, 1.819, 10.095], [0.196, 9.813, 5.881], [5.433, 8.804, 1.99], [10.203, 2.354, 0.696], [12.05, 4.357, 9.039], [8.871, 2.828, 6.969], [3.426, 6.696, 3.931], [9.917, 10.478, 10.33], [6.559, 10.182, 11.128], [12.368, 4.77, 0.389], [8.965, 2.968, 3.796], [7.247, 8.003, 4.825], [4.652, 12.307, 0.059], [10.875, 11.435, 4.377], [0.353, 10.604, 11.096], [4.844, 2.807, 0.31], [5.986, 2.835, 8.289], [6.194, 10.583, 4.492], [4.835, 7.586, 6.699], [9.136, 5.157, 1.099], [10.745, 7.305, 2.074], [4.564, 0.513, 6.01], [2.351, 10.239, 8.222], [9.507, 1.797, 9.803], [6.09, 6.668, 9.624], [7.256, 10.065, 7.732], [0.293, 7.875, 8.675], [0.364, 0.644, 9.422], [8.235, 0.205, 12.468], [9.936, 12.046, 7.411], [0.665, 0.27, 6.218], [6.541, 4.946, 3.447], [8.055, 0.274, 5.007], [4.164, 3.723, 5.242], [7.402, 3.586, 11.038], [2.189, 11.034, 1.245], [6.077, 1.317, 2.964], [3.028, 6.923, 9.307], [5.051, 11.849, 9.073], [0.216, 9.253, 2.868], [11.699, 3.833, 5.665], [11.538, 11.753, 1.356], [0.024, 6.927, 4.803], [1.407, 4.455, 3.369], [2.132, 2.857, 7.721], [9.383, 5.963, 4.947], [12.222, 1.788, 3.173], [8.857, 10.053, 2.566], [6.77, 5.056, 6.432]]}}, "run_times": ["tight r²SCAN relaxation in our DFT code, 6 runs (100 atoms): 15 to 27 s each on 16 vCPUs (AMD EPYC).", "r²SCAN relaxations in our DFT code at a strain of each sign, 27 runs (100 atoms): 33 to 131 s each on 16 vCPUs (AMD EPYC, Intel Xeon)."]}